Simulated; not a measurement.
{"formula": "InAlW2O8", "space_group": "P-3m1", "property": "surface energy and band edges", "of": {"face": "(0 0 0 1)", "termination": "half a plane of In, with O at 0.22 Å beneath it as cut"}, "method": {"name": "r²SCAN+U (U = 3 eV on W) on a slab, with HSE06 for the band edges that are marked so", "program": "dft", "known_error": "In our tests on ten faces, ionisation energies were on average 0.4 eV off in HSE06 and 0.8 in r²SCAN, and up to 1.1 and 1.7 too low (MgO), and seven faces' affinities 0.3 and 0.4 eV off on average, and up to 0.9 and 1.2; the surface energy is untested. No slab in those tests had a U."}, "notes": ["The band edges are the crystal's own, and leave out the face's states in the gap.", "The cut leaves half of one plane on each side, and a face that ends in a whole plane can have very different values.", "The cut breaks 22.2 In–O (2.94 to 3.23 Å) bonds per nm², for the two new faces together.", "With a U, the d or f electrons at a face may have several states, and no other was sought.", "The slab is bare and stoichiometric. A learned potential (PET-OMat) chose its cut and starting positions, from which r²SCAN+U relaxed it, with its middle held. A reconstruction may have been missed.", "The values leave out spin–orbit coupling.", "The remaining notes are on the crystal's structure and ground state.", "In our tests on oxides, the gap in r²SCAN with a U missed measured ones by 0.5 eV on average, and was about as often too wide as too narrow."], "caution": "Some of these results are doubtful; see the notes after them.", "structure": {"cell": {"a": 5.589, "c": 7.242}, "sites": [["In", "1a", 0, 0, 0], ["Al", "1b", 0, 0, 0.5], ["W", "2d", "1/3", "2/3", 0.2703], ["O", "2d", "1/3", "2/3", 0.0298], ["O", "6i", 0.1578, 0.8422, 0.3471]], "relaxed_in": "r²SCAN+U (U = 3 eV on W)", "starting_structure": "a calculated one from the Open Quantum Materials Database", "slab": {"atoms": 72, "thickness_A": 21.7, "surface_cell": {"a": 5.59, "b": 9.68, "gamma": 90.0}}}, "values": {"surface_energy_J_per_m2": 0.18, "ionisation_energy_eV": 6.58, "electron_affinity_eV": 2.37, "ionisation_energy_hse06_eV": 6.92, "electron_affinity_hse06_eV": 2.05, "gap_at_face_eV": 3.86, "empty_surface_states_below_conduction_bottom_eV": 0.36, "tensile_surface_stress_averaged_over_directions_N_per_m": 0.6, "outer_atoms_move_out_from_slab_middle_A": {"In": -0.17}}, "ground_state": {"method": "r²SCAN+U", "program": "dft", "energy_above_hull_meV_per_atom": 119, "magnetic_order": "none"}, "notes_on_the_results": {"notes": ["The surface stress isn't converged with thickness: a thinner slab gives 0.0 N/m."]}, "run_times": {"this_property": ["The learned potential PET-OMat, first guess at the structure, which DFT may not use (12 atoms): 10 s on 4 vCPUs (Intel Xeon).", "The learned potential PET-OMat, screening and relaxations of candidate slabs, 3 runs (at most 128 atoms): from 3.2 min (1 face) to 8.8 min (13 faces) on 16 vCPUs, summing to 15 min.", "r²SCAN+U relaxation in a fixed cell, 5 runs (cell with vacuum): from 19 s (48 atoms, 6 k-points, 6 steps) to 38 s (36 atoms, 9 k-points, 13 steps) on 16 vCPUs, summing to 2.5 min.", "r²SCAN+U single point, 6 runs (cell with vacuum): from 7 s (48 atoms, 6 k-points) to 57 s (72 atoms, 8 k-points) on 16 vCPUs, summing to 2.3 min.", "r²SCAN+U single point, 3 runs: from 23 s (12 atoms, 60 k-points) to 48 s (24 atoms, 48 k-points) on 4 vCPUs (Intel Xeon), summing to 97 s.", "r²SCAN+U single point with band energies, 2 runs (72 atoms, bands at 18 k-points, cell with vacuum): 73 s (12 k-points) and 91 s (8 k-points) on 16 vCPUs (Intel Xeon).", "r²SCAN+U single point with band energies (12 atoms, 36 k-points, bands at 1 k-point): 11 s on 4 vCPUs (Intel Xeon).", "HSE06 single point with band energies (12 atoms, 36 k-points, bands at 3 k-points): 15 s on 16 vCPUs (AMD EPYC).", "HSE06 single point (48 atoms, 6 k-points, cell with vacuum): 42 s on 16 vCPUs (AMD EPYC).", "Together these used 6.5 vCPU-hours.", "These runs were for 3 cuts of its faces together."]}}